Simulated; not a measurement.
{"formula": "FePO4", "space_group": "Pnma", "property": "altermagnetism and spin splitting", "method": {"name": "r²SCAN+U (U = 2.5 eV on Fe)", "program": "dft", "known_error": "Its classing of a given order agreed with a second analysis for all 137 antiferromagnets in our tests, and r²SCAN overstated the largest splitting by 40% in the one metal that we set against photoemission (Yang et al., arXiv:2405.12575)."}, "notes": ["The remaining notes are on the crystal's structure and ground state.", "A crystal with this formula and space group has been made, but this one began from another, predicted structure, and needn't have the same arrangement of atoms.", "In our tests on oxides, the gap in r²SCAN with a U missed measured ones by 0.5 eV on average, and was about as often too wide as too narrow.", "r²SCAN+U can choose the wrong magnetic order, or give one to a crystal that really has none."], "caution": "The crystal's structure or ground state is in some doubt; see the notes after the results.", "values": {"is_altermagnet": true, "largest_spin_moment_within_a_sphere_μB": 3.97, "wave_type": "d", "mean_splitting_in_the_top_1_eV_of_filled_states_eV": 0.021, "mean_splitting_in_the_bottom_1_eV_of_empty_states_eV": 0.003, "largest_splitting_in_those_filled_states_eV": 0.155, "is_clearly_below_other_sorts_of_order": true, "best_other_order_less_best_altermagnet_meV_per_magnetic_atom": 6.7}, "measured": ["Measured: ordered moment 4.15 μB (for Fe, at 2 K, by neutron diffraction, on a powder)."], "structure": {"cell": {"a": 8.643, "b": 6.509, "c": 4.721}, "sites": [["Fe", "4a", 0, 0, 0], ["P", "4c", 0.1767, 0.25, 0.4728], ["O", "4c", 0.1196, 0.25, 0.7844], ["O", "4c", 0.3575, 0.25, 0.4418], ["O", "8d", 0.1213, 0.0551, 0.3275]], "relaxed_in": "r²SCAN+U (U = 2.5 eV on Fe)", "starting_structure": "a calculated one from the Alexandria database"}, "ground_state": {"method": "r²SCAN+U", "program": "dft", "energy_above_hull_meV_per_atom": 9, "magnetic_order": "antiferromagnetic"}, "notes_on_the_results": {"notes": ["In the calculated order, spins are opposed in all of the Fe–Fe pairs at 3.25 Å. The real crystal's pattern can be another.", "It is an altermagnet, of d-wave type. No translation or inversion takes one spin's atoms to the other's, but a twofold screw rotation does. So the two spins' bands are split, with a sign that changes across two surfaces through Γ. Of the orders that were searched, the best that isn't an altermagnet lies 6.7 meV per Fe higher. That compares the best order of each sort on the structure and k-points of the search's rougher runs, and so leaves out what each gains by relaxing. An order that alternates from cell to cell is no altermagnet. For each of the 7 distinct ways to double the cell, the one that is most like this order was also run, with no atom moved from this order's own relaxed structure. The lowest of those, which alternates across the (100) planes, lies 6.8 meV per Fe higher. The energy that is given for the best other order counts the lowest of the doubled cells too.", "The splittings leave out spin–orbit coupling, and are between each band and the same band of the other spin at its k-point. A mean splitting is over a mesh of 251 k-points that is skewed to keep off the planes where symmetry allows no splitting. The largest splitting found in the top 1 eV of the filled states is 0.15 eV, between −0.46 and −0.30 eV from the valence top, at a point near k = (0.38, 0.24, 0.04). Bands are paired in order of energy, which understates a splitting where they cross. Here k is in the reciprocal axes of the conventional cell.", "The remaining notes are on the crystal's structure and ground state.", "The crystal lies 9 meV per atom above another structure of this formula, one from the Materials Project in space group P-1."]}, "run_times": {"this_property": ["r²SCAN+U single point with band energies (24 atoms, 144 k-points, bands at 125 k-points, spin-polarised): 43 s on 16 vCPUs (Intel Xeon).", "r²SCAN+U single point, 8 runs (spin-polarised): from 12 s to 56 s (both of those: 48 atoms, 48 k-points) on 16 vCPUs, summing to 4.6 min.", "Together these used 85 vCPU-minutes."]}}